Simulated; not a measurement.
{"title": "On ZnF₂(110), Si(CH₃)₃(NMe₂) hands one NMe₂ to one Zn atom, and leaves with one of the surface's halogen atoms", "sort": "barrier of a ligand exchange", "process": "A model of a step in thermal atomic layer etching. Materials and reagents are varied systematically, so this pair needn't be a known or workable etch.", "equation": "F* + Si(CH₃)₃(NMe₂) → NMe₂* + SiF(CH₃)₃", "notation": "A star marks what is bound to the surface. Each gas is the one written molecule, though some would condense or form dimers, as those of Al and Ga do strongly. NMe₂ is dimethylamide.", "surface": "ZnF₂(110). The reacting atom is one of the top Zn atoms, chosen for its low coordination. It starts with 5 F as neighbours, of which no F is terminal. Only paths that hand the ligand to that atom were searched.", "series": [{"series": "On fluorides and fluorinated surfaces, Si(CH₃)₃(NMe₂) hands one NMe₂ to a metal atom, and leaves with one of the surface's halogen atoms", "what_changes": "the surface", "here": "ZnF₂(110)"}, {"series": "On the (110) face of a rutile difluoride, Si(CH₃)₃(NMe₂) hands one NMe₂ to a metal atom, and leaves with one of the surface's halogen atoms", "what_changes": "the compound", "here": "ZnF₂"}, {"series": "On ZnF₂(110), a reagent hands one NMe₂ to one Zn atom, and leaves with one of the surface's halogen atoms", "what_changes": "the reagent", "here": "Si(CH₃)₃(NMe₂)"}, {"series": "On ZnF₂(110), Si(CH₃)₃L hands one L to one Zn atom, and leaves with one of the surface's halogen atoms", "what_changes": "the ligand L", "here": "NMe₂"}], "method": {"slab": "The slab was cut from the crystal, at r²SCAN+rVV10's lattice, as a stoichiometric and nonpolar one whose ending the learned potential PET-MAD chose. Both its sides were relaxed in r²SCAN+rVV10 before its lowest atoms were held. For this record DFT relaxed all but the 40 held atoms of the slab's 144 (Zn₄₈F₉₆), in a periodic cell of 13.24 by 14.13 Å at 62° (1.65 nm²) that is 27.5 Å high.", "dft": "Plane-wave PAW DFT, with a cutoff of 570 eV (around which the plane waves fade out), the Γ point alone, Gaussian smearing of 0.02 eV and a dipole correction. Each gas is one molecule in a box, at the same cutoff. Structures were converged on r²SCAN+rVV10's own forces, to 0.03 eV/Å unless a doubt says otherwise, by our optimiser, in which a learned potential only chooses the next point. Each energy is then a single point with a search for lower electronic states, magnetic ones included. The values in HSE06-D3(BJ), rev-vdW-DF2 and RPBE are such single points on r²SCAN+rVV10's structures, and not those methods' own minima or saddles. RPBE has no dispersion term, so can put a state that dispersion binds, as it does a large adsorbed molecule, far too high.", "search": "Paths were searched with the potential PET-MAD (PET-MAD-S 1.6, learned from r²SCAN without spin), with D3(BJ) added. From 16 choices of reacting atoms it relaxed 214 poses with the bonds half made, tried to climb from 41 of them to saddles, and drove the bonds from 20 other starts, and found 23 paths, repeats included. The choices were of these sorts: Si goes to a bridging F that isn't bonded to that Zn atom; Si goes to a bridging F of the same Zn atom. 3 of the lowest paths were then tried in DFT. The record gives one that runs downhill from the gas if there is one, and otherwise the lowest, preferring those without side reactions. Each saddle has a negative curvature in DFT, and was followed down on both sides. A lower path, or another reaction altogether, may exist. Any barrier between the gas and the path's start wasn't searched for in DFT. Where a path's products lie above its saddle, it was ranked mostly by their energy in the potential. The potential also searched for deeper bound states, from about 30 starts in which the ligand had already passed. In r²SCAN+rVV10, none had a rise to the products over 0.1 eV above the path's largest.", "zero_point_terms": "They are harmonic, from the vibrations of 16 atoms at and around the reacting bonds, with all the others held. None is given for a value whose free molecule isn't wholly among those atoms.", "warnings": "The optimiser's points go through the program's interface for dynamics, which can warn of a trajectory's energy whenever the search jumps to an unrelated structure. A real change of electronic state at a given structure shows against its single point, and is then listed as a doubt."}, "known_errors": ["This sort missed our check against the temperatures at which chlorosilanes begin to exchange Cl for F on fluoride powders, which tests only an order. Over 14 cases, the path's highest point over the free reagent in r²SCAN+rVV10 put 16 of 22 like pairs (73%) in the measured order, where the mark was 75% and chance gives 50%. No other reagent or sort of surface was tested. Si(CH₃)₄, which doesn't react, lay above SiCl₄ on 5 of the 5 fluorides that have both values, where the mark was 5 of 6. No single step's measured barrier was found.", "A search with twice the effort and another seed led DFT to a highest saddle or a product over 0.1 eV lower in 8 of 28 repeated cases (by up to 1.19 eV), and to another sort of outcome in 3. On bare oxides alone, it found a lower one in 4 of 7. A finer k-mesh changed 14 cases' energies by 0.003 eV on average (0.4% of their mean size), and by at most 0.01.", "Molecules and crystals passed our check of the changes between like cases, against measured or tabulated enthalpies, which include the vibrations that these energies lack. r²SCAN+rVV10's mean errors, with their shares of the enthalpies' mean size, were 0.17 eV (5%) for 19 sublimations of halides, 0.10 eV (9%) for 13 gaseous dimers and adducts, 0.31 eV (33%) for 9 gas reactions that each exchange two to four F for Cl (half of it from InF₃ alone) and 0.33 eV (35%) for 4 reactions that form gaseous acetylacetonates. In the first two groups its values mostly lie above the enthalpies. On r²SCAN+rVV10's structures the four shares were 4, 8, 50 and 52% in HSE06-D3(BJ); 11, 10, 39 and 46% in rev-vdW-DF2; 43, 42, 41 and 53% in RPBE; 4, 5, 35 and 24% in ωB97M-V.", "Energies are electronic ones, extrapolated to no smearing, with no zero-point, thermal or entropy terms and no spin–orbit coupling. They hold for this slab and coverage, and the slab's size wasn't varied for this case."], "doubts": ["Some of these results are doubtful; see the notes after them."], "reacting_bonds": {"site_and_mechanism": "Si goes to a bridging F that isn't bonded to that Zn atom", "bonds_to_form": ["N158–Zn43", "Si145–F134"], "bonds_to_break": ["Si145–N158"]}, "outcome": "One saddle was found on the path. The step's largest rise is from the adsorbed complex to the products apart.", "values": [{"quantity": "barrier", "definition": "The energy of the saddle less that of the adsorbed complex. The path itself starts 0.04 eV above the latter, and no barrier between those two was calculated.", "eV": {"r²SCAN+rVV10": 1.44, "HSE06-D3(BJ)": 1.46, "rev-vdW-DF2": 1.42, "RPBE": 1.56}, "agreement": "The slab's 3 methods with dispersion span 0.04 eV, or 3% of r²SCAN+rVV10's value.", "zero_point_term_to_add_eV": {"r²SCAN+rVV10": -0.02}}, {"quantity": "saddle's energy from the gas", "definition": "The energy of the saddle less that of the reactants apart. It's negative where the saddle lies below the gas's level.", "eV": {"r²SCAN+rVV10": -0.26, "HSE06-D3(BJ)": 0.0, "rev-vdW-DF2": 0.04, "RPBE": 1.73}, "agreement": "The slab's 3 methods with dispersion disagree on the sign, and span 0.30 eV, or 115% of r²SCAN+rVV10's value. RPBE, without dispersion, has the opposite sign to r²SCAN+rVV10."}, {"quantity": "reverse barrier", "definition": "The energy of the saddle less that of the path's end.", "eV": {"r²SCAN+rVV10": 0.3, "HSE06-D3(BJ)": 0.36, "rev-vdW-DF2": 0.36, "RPBE": 0.62}, "agreement": "The slab's 3 methods with dispersion span 0.06 eV, or 20% of r²SCAN+rVV10's value.", "zero_point_term_to_add_eV": {"r²SCAN+rVV10": -0.01}}, {"quantity": "largest rise", "definition": "Each method's own largest rise from one state to a later one, between the reactants and the products, among the states that it calculated. In r²SCAN+rVV10 it's from the adsorbed complex to the products apart.", "eV": {"r²SCAN+rVV10": 1.74, "HSE06-D3(BJ)": 1.62, "rev-vdW-DF2": 1.43, "RPBE": 1.73}, "agreement": "The slab's 3 methods with dispersion span 0.31 eV, or 18% of r²SCAN+rVV10's value."}, {"quantity": "adsorption energy", "definition": "The energy of the adsorbed complex less that of the reactants apart. It's negative where the gas binds, before it reacts. Only places near the reacting sites were searched.", "eV": {"r²SCAN+rVV10": -1.7, "HSE06-D3(BJ)": -1.46, "rev-vdW-DF2": -1.39, "RPBE": 0.16}, "agreement": "The slab's 3 methods with dispersion agree on the sign, and span 0.31 eV, or 18% of r²SCAN+rVV10's value. RPBE, without dispersion, has the opposite sign to r²SCAN+rVV10."}, {"quantity": "reaction energy", "definition": "The energy of the products apart less that of the reactants apart. It's negative where the step releases energy. The surface after was relaxed from this path's end, and may not be in its lowest form.", "eV": {"r²SCAN+rVV10": 0.05, "HSE06-D3(BJ)": 0.16, "rev-vdW-DF2": 0.04, "RPBE": 0.47}, "agreement": "The slab's 3 methods with dispersion agree on the sign, and span 0.12 eV. RPBE, without dispersion, has the same sign as r²SCAN+rVV10."}, {"quantity": "reaction energy before anything leaves", "definition": "The energy of the path's end less that of the reactants apart.", "eV": {"r²SCAN+rVV10": -0.56, "HSE06-D3(BJ)": -0.36, "rev-vdW-DF2": -0.33, "RPBE": 1.11}, "agreement": "The slab's 3 methods with dispersion agree on the sign, and span 0.23 eV, or 41% of r²SCAN+rVV10's value. RPBE, without dispersion, has the opposite sign to r²SCAN+rVV10."}, {"quantity": "desorption energy of what leaves", "definition": "The energy of the products apart less that of the path's end. It includes the surface's relaxation afterwards, and no barrier to it was searched for.", "eV": {"r²SCAN+rVV10": 0.6, "HSE06-D3(BJ)": 0.52, "rev-vdW-DF2": 0.37, "RPBE": -0.64}, "agreement": "The slab's 3 methods with dispersion agree on the sign, and span 0.23 eV, or 38% of r²SCAN+rVV10's value. RPBE, without dispersion, has the opposite sign to r²SCAN+rVV10."}, {"quantity": "reaction energy once the surface has settled", "definition": "The same equation's energy, with the surface after in the lowest form that a separate search found for the ligand on that atom. It was relaxed by DFT, at a cutoff of 570 eV throughout, and no path to it was calculated. This record's doubts don't cover that form. r²SCAN+rVV10 chose that product, and in RPBE the path's own is lower.", "eV": {"r²SCAN+rVV10": -0.15, "rev-vdW-DF2": -0.12, "RPBE": 0.59, "HSE06-D3(BJ)": 0.1, "ωB97M-V": -0.11}, "agreement": "The slab's 4 methods with dispersion disagree on the sign, and span 0.25 eV, or 167% of r²SCAN+rVV10's value. RPBE, without dispersion, has the opposite sign to r²SCAN+rVV10."}], "notes": ["No rate is given, since the barrier or the vibrations that were calculated don't support one."], "states": {"about": "All of these are r²SCAN+rVV10's, unless a key names another method. An atom's number is its place in the cell, and a bonded neighbour is any atom within about 1.3 times the sum of the covalent radii, which at a saddle can be a mere contact. Energies count from the surface before the step, with any arriving gas far away. An imaginary wavenumber is from DFT's curvature along a direction that the optimiser's model gave, so its size is a lower limit. A slab's gap and edges are those of the whole thin slab at its k-points, surface states and underside included, so they aren't the material's own. Where a molecule has no bound empty level, its LUMO is a state of its box. The dipole is the whole cell's, and is positive where its positive end is on top.", "in_order": [{"state": "the surface before the step", "is": "a minimum", "bonded_neighbours_Å": {"Zn43": "F87 1.96, F100 2.00, F97 2.00, F120 2.00, F123 2.00", "F134": "Zn36 1.93, Zn38 1.93"}, "bader_charges_e": {"Zn43": 1.52, "F134": -0.75}, "gap_eV": {"r²SCAN+rVV10": 3.8, "HSE06-D3(BJ)": 5.56}, "band_edges_from_the_vacuum_eV": {"r²SCAN+rVV10": {"highest_filled": -8.33, "lowest_empty": -4.53}, "HSE06-D3(BJ)": {"highest_filled": -9.63, "lowest_empty": -4.06}}, "dipole_e_Å": -0.01}, {"state": "the arriving gas", "is": "a molecule of SiC₅H₁₅N", "lengths_Å": {"Si145–N158": 1.74}, "bonded_neighbours_Å": {"Si145": "N158 1.74, C154 1.87, C150 1.87, C146 1.88", "N158": "C160 1.45, C159 1.45, Si145 1.74"}, "bader_charges_e": {"Si145": 3.02, "N158": -1.51}, "homo_lumo_gap_eV": {"r²SCAN+rVV10": 4.76, "HSE06-D3(BJ)": 5.12}}, {"state": "the adsorbed complex", "is": "a minimum off the path, the lowest that was found with the gas whole, which may lie at another site", "energy_eV": -1.7, "lengths_Å": {"Si145–N158": 1.83, "N158–Zn43": 2.14, "H157–Zn42": 2.19}, "bonded_neighbours_Å": {"Zn42": "F83 1.97, F120 2.00, F97 2.01, F117 2.01, F94 2.04", "Zn43": "F97 2.03, F100 2.05, F120 2.06, F123 2.09, F87 2.30, N158 2.14", "Si145": "N158 1.83, C150 1.85, C146 1.87, C154 1.87", "H157": "C154 1.10", "N158": "C159 1.49, C160 1.49, Si145 1.83, Zn43 2.14"}, "bader_charges_e": {"Zn42": 1.5, "Zn43": 1.46, "Si145": 2.98, "H157": 0.03, "N158": -1.43, "sum over the atoms from the gas": 0.24}, "gap_eV": {"r²SCAN+rVV10": 3.57, "HSE06-D3(BJ)": 4.76}, "dipole_e_Å": 0.95}, {"state": "the path's start", "is": "a minimum", "energy_eV": -1.65, "lengths_Å": {"N158–Zn43": 2.14, "Si145–F134": 3.87, "Si145–N158": 1.83}}, {"state": "the saddle", "is": "a saddle", "energy_eV": -0.26, "lengths_Å": {"N158–Zn43": 1.99, "Si145–F134": 1.77, "Si145–N158": 2.35}, "angles_deg": {"Si145–N158–Zn43": 112, "N158–Si145–F134": 77}, "imaginary_wavenumber_per_cm": 69, "bonded_neighbours_Å": {"Zn43": "N158 1.99, F120 2.10, F97 2.11, F100 2.13, F123 2.13, F87 2.19", "F134": "Si145 1.77, Zn38 2.16, Zn36 2.27", "Si145": "F134 1.77, C154 1.87, C146 1.87, C150 1.91, N158 2.35", "N158": "C160 1.47, C159 1.48, Zn43 1.99, Si145 2.35"}, "bader_charges_e": {"Zn43": 1.41, "F134": -0.87, "Si145": 2.97, "N158": -1.17}, "gap_eV": {"r²SCAN+rVV10": 1.75, "HSE06-D3(BJ)": 2.81}, "dipole_e_Å": 0.43}, {"state": "the path's end", "is": "a minimum", "energy_eV": -0.56, "lengths_Å": {"N158–Zn43": 1.89, "Si145–F134": 1.69, "Si145–N158": 3.89}, "bonded_neighbours_Å": {"Zn43": "N158 1.89, F87 2.11, F97 2.14, F100 2.16, F120 2.17, F123 2.18", "F134": "Si145 1.69, Zn36 2.28, Zn38 2.29", "Si145": "F134 1.69, C154 1.84, C146 1.84, C150 1.86", "N158": "C160 1.45, C159 1.45, Zn43 1.89"}, "bader_charges_e": {"Zn43": 1.37, "F134": -0.88, "Si145": 3.03, "N158": -1.14}, "gap_eV": {"r²SCAN+rVV10": 0.39, "HSE06-D3(BJ)": 1.45}, "dipole_e_Å": 0.58}, {"state": "the surface after the step", "is": "a minimum", "lengths_Å": {"N158–Zn43": 2.01}, "bonded_neighbours_Å": {"Zn43": "N158 2.01, F87 2.05, F100 2.10, F120 2.12, F97 2.15, F123 2.22", "N158": "C159 1.47, C160 1.48, Zn43 2.01, Zn38 2.08"}, "bader_charges_e": {"Zn43": 1.42, "N158": -1.15}, "gap_eV": {"r²SCAN+rVV10": 2.42, "HSE06-D3(BJ)": 3.59}, "band_edges_from_the_vacuum_eV": {"r²SCAN+rVV10": {"highest_filled": -6.5, "lowest_empty": -4.08}, "HSE06-D3(BJ)": {"highest_filled": -7.2, "lowest_empty": -3.61}}, "dipole_e_Å": 0.41, "other_bonds_since_the_reactants": "Zn38–N158 formed"}, {"state": "the leaving gas", "is": "a molecule of SiC₃H₉F", "lengths_Å": {"Si145–F134": 1.61}, "bonded_neighbours_Å": {"F134": "Si145 1.61", "Si145": "F134 1.61, C154 1.86, C146 1.86, C150 1.86"}, "bader_charges_e": {"F134": -0.88, "Si145": 3.06}, "homo_lumo_gap_eV": {"r²SCAN+rVV10": 7.31, "HSE06-D3(BJ)": 7.63}}]}, "structures": {"about": "Positions in Å of the reacting groups and the atoms that hold them, with the vacuum along +z. The minima and saddles are r²SCAN+rVV10's. The slab is periodic in its plane, so two bonded atoms may be printed a cell apart.", "the path's start": "Zn36 6.66 4.67 13.91; Zn38 6.65 7.82 13.91; Zn43 9.90 6.25 14.33; F87 9.87 6.25 12.00; F97 11.22 4.72 13.94; F100 11.21 7.82 13.97; F120 8.70 4.65 13.99; F123 8.70 7.86 13.97; F134 6.64 6.25 15.08; Si145 9.41 4.88 17.41; C146 9.97 3.35 16.49; H147 10.10 2.52 17.19; H148 9.15 3.05 15.83; H149 10.94 3.47 16.00; C150 7.58 4.82 17.71; H151 7.27 5.55 18.45; H152 6.99 4.98 16.80; H153 7.33 3.82 18.09; C154 10.27 4.93 19.07; H155 11.35 4.81 19.00; H156 10.06 5.84 19.62; H157 9.88 4.10 19.66; N158 9.87 6.38 16.46; C159 11.25 6.78 16.87; C160 8.96 7.50 16.85; H161 11.95 5.96 16.69; H162 11.27 7.05 17.93; H163 11.58 7.64 16.29; H164 8.98 7.64 17.94; H165 9.31 8.43 16.39; H166 7.95 7.30 16.52", "the saddle": "Zn36 6.65 4.59 13.81; Zn38 6.64 7.90 13.79; Zn43 9.81 6.28 14.18; F87 9.87 6.19 11.99; F97 11.15 4.66 14.01; F100 11.21 7.81 13.71; F120 8.64 4.57 13.87; F123 8.61 7.93 13.55; F134 7.11 6.32 15.20; Si145 7.46 5.98 16.90; C146 8.30 4.33 17.20; H147 7.55 3.57 17.40; H148 8.89 4.00 16.34; H149 8.98 4.39 18.05; C150 5.61 5.55 17.11; H151 4.98 6.43 16.94; H152 5.28 4.75 16.44; H153 5.42 5.21 18.13; C154 7.57 7.31 18.21; H155 8.56 7.46 18.64; H156 7.22 8.27 17.81; H157 6.88 7.03 19.01; N158 9.51 6.77 16.08; C159 10.63 6.26 16.89; C160 9.55 8.23 16.22; H161 10.79 5.19 16.72; H162 10.45 6.41 17.96; H163 11.57 6.76 16.64; H164 9.64 8.54 17.27; H165 10.47 8.67 15.76; H166 8.65 8.71 15.83", "the path's end": "Zn36 6.68 4.56 13.79; Zn38 6.68 7.92 13.77; Zn43 9.99 6.25 14.11; F87 9.85 6.22 12.01; F97 11.25 4.56 13.74; F100 11.27 7.93 13.63; F120 8.65 4.55 13.95; F123 8.64 7.93 13.81; F134 6.59 6.24 15.34; Si145 6.13 6.24 16.96; C146 6.85 4.72 17.71; H147 6.48 3.81 17.25; H148 7.94 4.74 17.60; H149 6.62 4.70 18.78; C150 4.27 6.20 16.83; H151 3.89 7.08 16.30; H152 3.93 5.29 16.32; H153 3.80 6.20 17.81; C154 6.78 7.79 17.71; H155 7.86 7.84 17.55; H156 6.33 8.69 17.28; H157 6.59 7.78 18.78; N158 9.90 6.42 15.99; C159 10.46 5.32 16.75; C160 10.38 7.68 16.52; H161 10.05 4.37 16.40; H162 10.20 5.41 17.82; H163 11.56 5.25 16.71; H164 10.15 7.77 17.60; H165 11.47 7.85 16.42; H166 9.86 8.53 16.04"}, "notes_on_the_results": {"doubts": ["The highest saddle lies 0.7 eV above the top of the potential's best path. Either the potential is that far off here, or DFT has lost a lower route.", "This path leaves the surface 0.20 eV above its lowest form, so its reaction energy, and any rise to its products, overstate what the exchange has to cost."]}, "run_times": ["search for a molecule's low forms with the learned potential OrbMol-v2, 2 runs (14 to 22 atoms): 22 to 108 s each on 8 vCPUs (AMD EPYC).", "search for the step's paths with the learned potential PET-MAD and D3(BJ) (166 atoms): 4,791 s on 16 vCPUs (Intel Xeon).", "r²SCAN+rVV10 relaxation, with the learned potential PET-MAD choosing the steps, 11 runs (144 to 166 atoms): 42 to 574 s each on 16 vCPUs (AMD EPYC, Intel Xeon).", "r²SCAN+rVV10 single point, with a search for lower electronic states, 14 runs (144 to 166 atoms): 76 to 455 s each on 16 vCPUs (AMD EPYC, AMD EPYC 9R45, Intel Xeon, Intel Xeon 6975P-C).", "r²SCAN+rVV10 relaxation of a molecule in the DFT code, with the learned potential PET-MAD choosing the steps, 3 runs (14 to 22 atoms): 24 to 84 s each on 8 vCPUs (AMD EPYC, Intel Xeon).", "r²SCAN+rVV10 single point of a molecule in the DFT code, with a search for lower electronic states, 5 runs (14 to 22 atoms): 28 to 99 s each on 8 vCPUs (AMD EPYC, AMD EPYC 9755, Intel Xeon).", "r²SCAN+rVV10 search for saddles and their ends in the DFT code, with the learned potential PET-MAD choosing the steps (166 atoms): 1,182 s on 16 vCPUs (AMD EPYC).", "rev-vdW-DF2 single point of a molecule in the DFT code, with a search for lower electronic states, 4 runs (14 to 22 atoms): 25 to 68 s each on 8 vCPUs (AMD EPYC).", "RPBE single point of a molecule in the DFT code, with a search for lower electronic states, 4 runs (14 to 22 atoms): 15 to 47 s each on 8 vCPUs (AMD EPYC, Intel Xeon).", "HSE06-D3(BJ) single point of a molecule in the DFT code, with a search for lower electronic states, 2 runs (22 atoms): 17 to 21 s each on one H200.", "HSE06-D3(BJ) single point of a molecule in the DFT code, with a search for lower electronic states, 2 runs (14 atoms): 36 to 38 s each on 8 vCPUs (AMD EPYC).", "rev-vdW-DF2 single point, with a search for lower electronic states, 3 runs (144 to 152 atoms): 45 to 72 s each on 16 vCPUs (AMD EPYC).", "RPBE single point, with a search for lower electronic states, 3 runs (144 to 152 atoms): 37 to 76 s each on 16 vCPUs (AMD EPYC).", "HSE06-D3(BJ) single point, with a search for lower electronic states (144 atoms): 18 s on one H100.", "rev-vdW-DF2 single points on 4 structures in the DFT code, with a search for lower electronic states (166 atoms): 479 s on 16 vCPUs (AMD EPYC).", "RPBE single points on 4 structures in the DFT code, with a search for lower electronic states (166 atoms): 231 s on 16 vCPUs (AMD EPYC).", "HSE06-D3(BJ) single points on 4 structures in the DFT code, with a search for lower electronic states (166 atoms): 2,212 s on 16 vCPUs (Intel Xeon).", "r²SCAN+rVV10 force constants by finite differences in the DFT code, 5 runs (144 to 166 atoms): 554 to 3,030 s each on 16 vCPUs (AMD EPYC, AMD EPYC 9755, Intel Xeon, Intel Xeon Platinum 8488C).", "r²SCAN+rVV10 force constants by finite differences in the DFT code, 2 runs (14 to 22 atoms): 267 to 302 s each on 8 vCPUs (AMD EPYC, AMD EPYC 9755).", "search for bound states with the learned potential PET-MAD and D3(BJ) (166 atoms): 396 s on 16 vCPUs (AMD EPYC).", "HSE06-D3(BJ) single point, with a search for lower electronic states (144 atoms): 18 s on one H200.", "ωB97M-V single point, with a search for lower electronic states (144 atoms): 44 s on one H200.", "search for low forms with the learned potential PET-MAD and D3(BJ) (152 atoms): 1,624 s on 16 vCPUs (AMD EPYC).", "HSE06-D3(BJ) single point, with a search for lower electronic states (152 atoms): 421 s on 16 vCPUs (AMD EPYC 9R45).", "a run of the DFT code that needed more memory (152 atoms): 1,837 s on 16 vCPUs (Intel Xeon).", "ωB97M-V single point, with a search for lower electronic states (152 atoms): 55 s on one H100.", "r²SCAN+rVV10 relaxation of a molecule in the DFT code, with the learned potential OrbMol-v2 choosing the steps, 2 runs (14 to 22 atoms): 19 to 61 s each on 16 vCPUs (AMD EPYC).", "ωB97M-V single point of a molecule in the DFT code, with a search for lower electronic states, 2 runs (14 to 22 atoms): 18 to 19 s each on one H200.", "a run of the DFT code that needed more memory (14 atoms): 55 s on 8 vCPUs (AMD EPYC)."]}